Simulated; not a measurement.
{"formula": "Tb4PtGa12", "space_group": "Im-3m", "property": "plasma frequency and Fermi velocity", "method": {"name": "r²SCAN", "program": "Our DFT code and BoltzTraP2 26.3.1", "known_error": "In our tests on 28 metals, its plasma frequencies missed the measured ones by 13% in the median and were mostly too high, most of all in the magnets Fe and FeSn, at 1.7 and 2.6 times the measured."}, "notes": ["BoltzTraP2 interpolated the bands from 3107 irreducible k-points. The sums over the Fermi surface are at 300 K, without spin–orbit coupling. The plasma frequency is Drude's, unscreened. All electrons are taken to have one mean free path λ, which isn't calculated. Correlations that make electrons heavier are left out.", "The remaining notes are on the crystal's structure and ground state.", "Tb is calculated as trivalent, with its 4f electrons held in the core, so their moment and levels are left out. Its PAW file is pslibrary's, regenerated with an added f projector that was set by agreement with VASP.", "The ground state's values with spin–orbit coupling are our DFT code's without it, plus the changes that VASP finds in r²SCAN, since our DFT code can't add it with our PAW files that hold 4f electrons in the core."], "structure": {"cell": {"a": 8.57}, "sites": [["Tb", "8c", 0.25, 0.25, 0.25], ["Pt", "2a", 0, 0, 0], ["Ga", "12d", 0.25, 0, 0.5], ["Ga", "12e", 0.2979, 0, 0]], "relaxed_in": "r²SCAN", "starting_structure": "a calculated one from the Materials Project"}, "values": {"plasma_frequency_eV": 3.52, "rms_fermi_velocity_1e5_m_per_s": 6.51, "resistivity_times_mean_free_path_1e-16_ohm_m2": 27.9}, "ground_state": {"method": "r²SCAN", "program": "our DFT code", "energy_above_hull_meV_per_atom": 0, "magnetic_order_without_4f_moments": "none"}, "notes_on_the_results": {"notes": ["On their own k-mesh, these sums have 0.21 states per eV and atom at the Fermi level."]}, "run_times": {"this_property": ["Our DFT code, r²SCAN single point with band energies (17 atoms, 6×6×6 k-mesh, bands at 20 k-points): 18 s on 4 vCPUs (AMD EPYC).", "Our DFT code, r²SCAN single point with band energies, 13 runs (17 atoms, 6×6×6 k-mesh): from 10 s (bands at 35 k-points) to 95 s (bands at 1,553 k-points) on 16 vCPUs (AMD EPYC), summing to 8.8 min.", "BoltzTraP2, band interpolation and Boltzmann transport, 7 runs (17 atoms): from 6 s (6 bands, 20 irreducible k-points) to 2.5 min (6 bands, 3,107 irreducible k-points) on 4 vCPUs (Intel Xeon), summing to 3.5 min.", "Together these used 2.6 vCPU-hours."]}}